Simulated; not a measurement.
{"formula": "Ba2Pt3O8", "space_group": "R-3m", "property": "orbital make-up of the electronic states", "method": {"name": "r²SCAN, with Löwdin's projections of the states", "program": "our DFT code", "known_error": "In our tests on 61 crystals, our DFT code and VASP agreed within 0.05 eV on a centre and 1 point on a share nine times in ten, but another choice of orbitals often changes a share by 10 to 60% of itself, and typically moves a centre by 0.1 eV, or by 0.3 for an early metal's d and 0.7 for a metal's p."}, "notes": ["Our DFT code projects the states on free atoms' orbitals, made orthogonal by Löwdin's method, and our own script averages over energy, so counts and shares are approximate.", "A shell's centre is the mean energy of the middle 80% of its filled states, over all its element's atoms, and its marks are the means around their 10% and 90% points. Its count includes its share of the bonds, so a formally empty shell has one too.", "What a shell has below the lowest energy that is counted, as in the 2s bands of N, O and F, is left out, so its count can be short.", "Energies are from the valence-band top, and states are counted down to −12 eV, or −17 for Ba 5p. A shell may have gaps between its marks, so its centre is a mean and needn't be a level. Weight in a distant band can pull a mark far out, and the centre too.", "The shares of the highest filled and the lowest empty state are means over any states that are degenerate with them. Those within 0.3 eV can differ, since a flatter band nearby can outweigh that state.", "The rest of the states lies in shells that aren't named, such as most elements' outer s, or in no orbital, as between the atoms. Most metals' empty p shells aren't projected on, so their neighbours' counts and shares take in part of that weight.", "The empty d shell of Ba is projected on for the shares, and not for the counts.", "The d shell of Ba is wide enough to take in part of the neighbours' states, so its weight in the filled states can be too high.", "These states are calculated without spin–orbit coupling, which would split Ba 5p and Pt 5d."], "caution": "The crystal's structure or ground state is in some doubt; see the notes after the results.", "values": {"filled_shells": {"Ba 5p": {"electrons_per_atom": 5.8, "centre_eV": -11.99, "lower_mark_eV": -12.4, "upper_mark_eV": -10.1}, "Pt 5d": {"electrons_per_atom": 7.6, "centre_eV": -4.45, "lower_mark_eV": -7.5, "upper_mark_eV": -1.4}, "O 2p": {"electrons_per_atom": 4.9, "centre_eV": -4.22, "lower_mark_eV": -7.3, "upper_mark_eV": -1.5}}, "shares_within_0.3_eV_of_the_valence_band_top_percent": {"O 2p": 55, "Pt 5d": 39, "Ba 5d": 1, "the rest": 5}, "shares_within_0.3_eV_of_the_conduction_band_bottom_percent": {"Pt 5d": 51, "O 2p": 32, "Ba 5d": 5, "the rest": 11}, "shares_of_the_highest_filled_state_percent": {"O 2p": 56, "Pt 5d": 38, "Ba 5d": 1, "the rest": 5}, "shares_of_the_lowest_empty_state_percent": {"Pt 5d": 52, "O 2p": 29, "Ba 5d": 8, "the rest": 11}}, "structure": {"cell": {"a": 6.393, "c": 17.169}, "sites": [["Ba", "6c", 0, 0, 0.3576], ["Pt", "9d", 0.5, 0, 0.5], ["O", "6c", 0, 0, 0.112], ["O", "18h", 0.1458, 0.8542, 0.2274]], "relaxed_in": "r²SCAN", "starting_structure": "a calculated one, made by putting other elements into a structure from the Materials Project or the Crystallography Open Database and relaxing it with the learned potential PET-OMat"}, "ground_state": {"method": "r²SCAN", "program": "our DFT code", "energy_above_hull_meV_per_atom": 60, "magnetic_order": "none"}, "notes_on_the_results": {"notes": ["The highest energy at which Ba 5p holds most of the states is −11.40 eV, and the next band begins 3.10 eV above that.", "The remaining notes are on the crystal's structure and ground state.", "Another structure of this formula, one from Alexandria in space group C2/m, lies 25 meV per atom below the crystal.", "In our tests on compounds of Rh, Ir, Pd, Pt or Au with oxygen or a halogen, so narrow a gap in r²SCAN was typically 45 to 65% narrower than HSE06's, which may itself be too wide."]}, "run_times": {"this_property": ["Our DFT code, r²SCAN single point with density of states, 2 runs (13 atoms, 6×6×6 k-mesh, 11×11×11 k-mesh for the density of states): 16 to 18 s each on 16 vCPUs (AMD EPYC).", "Of these, the runs added for the analysis of the shells (methods run: r²SCAN) used 4.8 vCPU-minutes.", "Of these, the runs added for the analysis of the band edges (methods run: r²SCAN) used 4.3 vCPU-minutes.", "A calculation may also rest on runs that weren't added for it."]}}